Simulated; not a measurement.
{"material": "amorphous Ti₃₅Zr₆Te₅₉ oxide", "nominal_atomic_percent": {"O": 66.67, "Te": 19.67, "Ti": 11.67, "Zr": 2.0}, "how_its_cells_were_made": "The learned potential PET-MAD-S 1.6 cooled 6 melts of about 102 atoms (starting temperature 2900 to 3500 K) at 63 to 78 K/ps, with its pressure corrected to DFT's, to 45% of their starting temperature, and then to 300 K in a few ps. VASP, in r²SCAN+rVV10 without spin, then relaxed each glass's atoms and volume at 0 K. Springs kept the hot anions from pairing. So fast a quench leaves more disorder than a real glass has, and the composition may really crystallise or unmix.", "cell": "Number 1 of 6. One cell's values scatter about the glass's.", "atoms_in_the_cell": {"O": 68, "Te": 20, "Ti": 12, "Zr": 2}, "structure": {"method": "A learned potential's quench, last relaxed in r²SCAN+rVV10 by our DFT code.", "cubic_cell_side_angstrom": 11.496, "positions_angstrom": {"O": [[0.46, 8.47, 2.29], [4.29, 7.28, 1.83], [10.75, 6.19, 9.01], [4.94, 2.71, 2.9], [10.6, 0.85, 4.82], [11.33, 3.94, 3.68], [0.26, 1.73, 7.14], [6.2, 0.2, 3.49], [9.29, 2.28, 2.91], [3.17, 2.73, 10.59], [4.34, 0.54, 10.84], [4.1, 6.81, 10.43], [7.89, 7.88, 9.15], [0.22, 1.75, 1.8], [1.59, 5.7, 4.86], [3.67, 9.91, 5.89], [4.48, 4.61, 0.25], [3.29, 11.22, 3.56], [9.2, 5.28, 2.36], [4.27, 1.34, 5.19], [7.32, 9.57, 2.0], [1.04, 4.14, 1.04], [1.52, 11.0, 1.67], [5.54, 2.96, 10.03], [9.55, 8.08, 2.23], [9.06, 3.18, 0.21], [7.37, 3.94, 6.85], [11.11, 6.72, 0.28], [5.02, 4.02, 5.23], [7.35, 3.6, 3.89], [1.33, 1.71, 4.44], [8.08, 5.91, 4.91], [9.13, 8.75, 11.15], [6.61, 5.64, 9.99], [2.63, 3.89, 3.28], [8.22, 9.86, 7.19], [5.31, 9.11, 8.07], [0.77, 3.12, 10.01], [2.44, 1.18, 8.65], [10.65, 10.59, 6.56], [6.97, 7.06, 2.71], [10.36, 10.56, 2.19], [2.37, 8.56, 0.21], [0.82, 0.89, 11.0], [5.42, 0.47, 8.42], [8.95, 10.08, 4.4], [10.05, 7.57, 4.56], [3.09, 6.01, 7.16], [0.16, 7.51, 6.71], [6.35, 8.04, 0.11], [4.39, 2.87, 7.58], [7.69, 10.67, 9.51], [0.31, 11.07, 8.9], [6.75, 4.03, 1.55], [6.17, 10.89, 6.05], [4.73, 9.94, 1.25], [2.94, 1.96, 1.39], [10.01, 5.29, 6.47], [2.68, 8.42, 7.97], [10.04, 1.81, 9.26], [5.24, 9.16, 3.8], [0.0, 9.91, 11.34], [0.91, 4.77, 7.5], [6.69, 0.33, 0.64], [1.58, 5.77, 10.12], [9.56, 0.48, 0.15], [0.72, 9.99, 4.18], [0.56, 8.39, 9.39]], "Te": [[8.98, 11.17, 5.93], [4.1, 8.33, 6.79], [2.26, 4.55, 6.26], [5.7, 4.37, 3.28], [11.31, 5.17, 10.49], [8.64, 4.17, 5.54], [7.63, 11.33, 2.34], [8.7, 1.71, 10.52], [0.68, 0.36, 5.9], [1.21, 5.05, 2.97], [2.98, 6.84, 0.48], [5.56, 2.46, 6.16], [4.83, 4.99, 9.87], [4.68, 2.56, 0.35], [9.86, 7.17, 6.45], [5.5, 10.57, 11.2], [2.12, 9.69, 2.81], [1.4, 9.92, 9.96], [9.09, 9.42, 9.28], [7.7, 7.03, 10.91]], "Ti": [[5.74, 8.41, 2.19], [11.31, 0.08, 0.91], [8.48, 3.66, 1.95], [4.91, 10.78, 4.61], [6.38, 10.56, 7.81], [1.5, 2.56, 0.2], [4.08, 1.65, 9.06], [11.03, 2.15, 3.43], [10.57, 9.28, 3.48], [0.51, 1.5, 9.02], [10.76, 8.35, 0.79], [8.64, 6.75, 3.27]], "Zr": [[3.13, 1.84, 3.44], [1.29, 6.78, 8.24]]}}, "density": {"method": "The volume that VASP's r²SCAN+rVV10 gave after the learned potential's quench.", "known_error": "It was 4% from the measured density (root mean square) in 45 oxide glasses and dense films.", "g_per_cm3": 4.81}, "thermal_conductivity": {"method": "Calculated by the harmonic theory of Allen and Feldman, in r²SCAN+rVV10 without spin, by our plane-wave PAW DFT code. That relaxed the cell's atoms again at its volume, to 0.003 eV/Å, and found its force constants by perturbation theory, at 500 eV and Γ. They were interpolated to 4×4×4 wavevectors, with the long-ranged forces of the Born charges. A mode's diffusivity sums its couplings to the others by the heat flux, and we gave that sum's delta function a Gaussian's standard deviation of 1 meV, which is four spacings of the lower half of the modes. The modes have Bose–Einstein statistics, and the structure is frozen at every temperature. Anharmonicity, the long free paths of sound waves, any electrons' heat and a film's interfaces are left out.", "known_error": "It usually reads low, and it failed its check on films. For about 55 bulk oxide glasses at room temperature, it gave a median 0.8 of the measured value, and 0.65 to 1.1 for eight in ten. About a quarter of those were measured as diffusivities, which we multiplied by our own heat capacities. For 19 oxide and nitride films the median was 0.8 too, but that range was 0.5 to 1.6, and it predicted the changes between one laboratory's films no better than assuming none. In–Zn and In–Ga–Zn oxides read 0.45 to 0.75, and no oxide of Hf or Zr could be checked. Other temperatures are nearly unchecked, and the cold values can be much lower still, as Si₃N₄'s was at 100 K.", "cautions": ["Some of these results are doubtful; see the notes after them."], "at_300_k_w_per_m_k": 0.604, "along_x_y_and_z_at_300_k_w_per_m_k": [0.574, 0.587, 0.65], "by_temperature_w_per_m_k": {"100 K": 0.304, "150 K": 0.415, "200 K": 0.497, "250 K": 0.559, "300 K": 0.604, "400 K": 0.662, "500 K": 0.696, "600 K": 0.716}, "notes_on_the_results": {"cautions": ["In this cell, some interpolated modes away from Γ are imaginary, and are left out."]}}, "dielectric_response": {"method": "Perturbation theory in r²SCAN+rVV10 by our DFT code, on a shifted 2×2×2 mesh, with the ions' part from the harmonic modes at Γ. One soft mode can dominate that part in a cell.", "known_error": "These weren't themselves checked against measurements. In 356 oxide cells both constants were a median 2% above those of a method in VASP, whose static constant erred by about 25% against measured oxides. That one was 1.6 to 1.8 times too high for five of nine films with much La or Zr, and only 0.4 to 0.6 of the four highest measured constants, those of Nb₂O₅, SrTa₂O₆, LaLuO₃ and a bismuth borate.", "electronic_dielectric_constant": 4.57, "static_dielectric_constant": 21.3, "mean_born_charges_e": {"O": -2.31, "Te": 4.14, "Ti": 5.29, "Zr": 5.47}}, "run_times": ["r²SCAN+rVV10 relaxation, perturbation theory with a field and Allen–Feldman sums in our DFT code (102 atoms): 708 s on 16 vCPUs (AMD EPYC)."]}